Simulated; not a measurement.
{"fragment": "SiBr4", "formula": "SiBr4", "face": "Mo(110)", "about": "Part of a network of reactions for the thermal atomic layer deposition of Mo on itself. The slab was cut from the crystal at rev-vdW-DF2's lattice (a = 3.149 Å), and is 6.7 Å thick, with its lowest 50% of atoms held. In rev-vdW-DF2's tests of this slab with Cl, CO and an adatom, a finer k-mesh than the energies' moved an energy of adsorption by up to 0.03 eV (1.5%), a wider cell (where the site was the same) by 0.02 eV (0.8%), and more held layers by 0.02 eV (0.9%), where the percentages are of those energies' mean size. ", "method": "Plane-wave PAW DFT. rev-vdW-DF2 made the structures and vibrations, from starts that learned potentials proposed, and r²SCAN+rVV10, optB88-vdW and RPBE are single points on those structures. optB88-vdW is close kin to rev-vdW-DF2, so their agreement shows little, and RPBE has no dispersion, so it binds large fragments too weakly. A star marks what is adsorbed. Each fragment is alone in its cell on a clean face, where a film that grows is crowded and rough. Energies are electronic, with no zero-point energy unless they say so. The slab is Mo64, with its lowest 32 atoms held, in a cell of 1.12 nm² by 25 Å, with a dipole correction. Its k-mesh is 2×2 shifted for structures and 3×3 for energies, which are extrapolated from a Gaussian smearing of 0.2 eV. Each energy had a search for lower electronic states. rev-vdW-DF2's also tested for a magnet, and the other methods have spin only where it found one. Free molecules and solids were relaxed in rev-vdW-DF2 too, in cells and meshes of their own, and each method has one cutoff for them and the slab. Atoms count as bonded within 1.22 times the sum of their covalent radii plus 0.1 Å, and hollows of different stacking aren't told apart. Wavenumbers are with the slab held still, so by the reduced mass the stretch of a bond to one of its atoms is too low, by up to about half where that atom is much the lighter.", "search": "The learned potential PET-MAD relaxed 112 starts, which were made by bringing the free molecule down onto the face, so a form that lies behind a barrier isn't among them. It then tried 96 changes to the lowest. Another learned potential relaxed 144 more starts. DFT relaxed 5 of the proposed structures.", "known_errors": ["Against 9 binding energies of H, O and small molecules on Ru, Rh and Ir, derived from measurements, the mean absolute error was 0.33 eV (29% of the mean size) in rev-vdW-DF2, 0.49 (43%) in r²SCAN+rVV10, 0.33 (29%) in optB88-vdW and 0.29 (25%) in RPBE. In rev-vdW-DF2, all of them were too strong. RPBE's error is mostly that of NH₃ and two alkanes, which it binds too weakly or not at all. In rev-vdW-DF2, 7 differences between them of over 0.2 eV (0.61 on average) were 25% off, and 100% had the right sign. So rev-vdW-DF2 missed our pass mark (0.2 eV and 25%, with differences under 50% off and 85% right in sign). Trends between faces are barely tested. No measured case had a halogen, a precursor or a large ligand, or was on Mo or a compound.", "A random 75 early fragments were searched again, about three times as hard and from another seed. In rev-vdW-DF2 that found a state over 0.1 eV lower (3% of a mean formation energy) in 6 of them, by at most 0.8 eV. The larger ones among them had had about 50 to 65 starts on PET-MAD, where later ones have 112."], "first_starts_that_became_something_else_on_PET-MAD": {"SiBr* + 3 Br*": 99, "4 Br* + Si*": 7}, "outcome": "No minimum was found in which it stays whole. In rev-vdW-DF2 the lowest of its starts relaxed to SiBr* + 3 Br*.", "run_times": ["a search for a fragment's poses with the learned potential PET-MAD (69 atoms): 445 s on 16 vCPUs (AMD EPYC).", "relaxations with a learned potential, and not DFT (69 atoms): 19 s on one shared H100.", "rev-vdW-DF2 relaxation of a slab, 6 runs (64 to 69 atoms): 29 to 643 s each on 16 vCPUs (AMD EPYC, Intel Xeon).", "rev-vdW-DF2 single point on a slab, with a search for lower electronic states, 2 runs (64 atoms): 20 to 281 s each on 16 vCPUs (AMD EPYC).", "r²SCAN+rVV10 single point on a slab, with a search for lower electronic states (64 atoms): 166 s on 16 vCPUs (AMD EPYC).", "optB88-vdW single point on a slab, with a search for lower electronic states (64 atoms): 41 s on 16 vCPUs (AMD EPYC).", "RPBE single point on a slab, with a search for lower electronic states (64 atoms): 45 s on 16 vCPUs (AMD EPYC)."]}